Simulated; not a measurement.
{"formula": "Ca5SnTe6", "space_group": "C2/m", "property": "spin–orbit splittings at the band edges", "method": {"name": "r²SCAN with spin–orbit coupling", "program": "dft", "known_error": "In our tests on 11 semiconductors with no atom heavier than tellurium, r²SCAN's split-off energies were typically 5% under the measured ones (in Carrier and Wei, arXiv:cond-mat/0403409), while its gaps are usually too narrow, and its spin splittings have had only one test against measurement (Sakano et al., arXiv:1205.3005)."}, "notes": ["The bands, and so the gap, were made self-consistent with spin–orbit coupling, with no atom moved.", "The crystal has an inversion, which with time reversal keeps every level twofold, so no band's spins are split.", "Coordinates of k are in the reciprocal axes of the conventional cell.", "The remaining notes are on the crystal's structure and ground state.", "The gap in r²SCAN+rVV10 is typically 20 to 30% too narrow, by our tests."], "structure": {"cell": {"a": 7.788, "b": 13.488, "c": 7.787, "beta": 109.47}, "sites": [["Ca", "2a", 0, 0, 0], ["Ca", "4g", 0, 0.3348, 0], ["Ca", "4h", 0, 0.1671, 0.5], ["Sn", "2d", 0, 0.5, 0.5], ["Te", "4i", 0.2492, 0, 0.7496], ["Te", "8j", 0.2495, 0.1669, 0.2494]], "relaxed_in": "r²SCAN+rVV10", "starting_structure": "a calculated one from the Alexandria database"}, "values": {"r²SCAN_gap_without_the_coupling_eV": 1.95, "r²SCAN_gap_with_the_coupling_eV": 1.91, "valence_top_at": "near k = (0.23, 0.02, 0.21)", "conduction_bottom_at": "zone-boundary point k = (0, 1, 0)", "valence_spin_splitting_meV": 0, "valence_spin_splitting_coefficient_α_eV_Å": 0, "conduction_spin_splitting_meV": 0, "conduction_spin_splitting_coefficient_α_eV_Å": 0}, "ground_state": {"method": "r²SCAN+rVV10", "program": "dft", "energy_above_hull_meV_per_atom": 19, "magnetic_order": "none"}, "notes_on_the_results": {"notes": ["Without the coupling, neither edge is a threefold level that lies clear of the other bands, so no split-off energy is given."]}, "run_times": {"this_property": ["r²SCAN single point (12 atoms, 3×3×3 k-mesh): 11 s on 4 vCPUs (AMD EPYC).", "r²SCAN single point (12 atoms, 5×5×5 k-mesh): 9 s on 16 vCPUs (AMD EPYC).", "r²SCAN single point with band energies, 2 runs (12 atoms, 3×3×3 k-mesh): 11 s (bands at 51 k-points) and 14 s (bands at 82 k-points) on 16 vCPUs (AMD EPYC).", "r²SCAN single point with band energies (12 atoms, 3×3×3 k-mesh, bands at 11 k-points): 17 s on 4 vCPUs (AMD EPYC).", "r²SCAN+SOC single point with band energies (12 atoms, 3×3×3 k-mesh, with a search for the band edges over many further k-points): 19 s on 16 vCPUs (AMD EPYC).", "Together these used 16 vCPU-minutes."]}}